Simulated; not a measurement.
{"material": "amorphous Ba₀.₇Zr₀.₃O₁.₃ on Si", "family": "amorphous insulators on silicon, germanium and other cubic channels", "design": {"channel": "Si", "host": "Ba", "guest": "Zr", "share": 0.3, "nitrogen": 0}, "what": "one cell of amorphous Ba₀.₇Zr₀.₃O₁.₃", "formula": "Ba28Zr12O52", "method": "Quenched from the melt with the learned potential PET-MAD, which also gave the vibrations, and relaxed with its cell in r²SCAN (our DFT code). The gap with vibrations is from one snapshot, so its difference from the gap at rest is noisy. A gap is at Γ. It passes over one filled level for every 20 anions, and up to as many empty ones that are spread over fewer than ten atoms. The optical permittivity is from r²SCAN in VASP.", "check_against_measurements": {"summary": "This method failed its check, against internal photoemission from one group on 12 channels and photoemission from seven groups on silicon. Between channels, a change in the insulator's conduction edge over the channel's valence edge was 0.68 eV off (root mean square), where 0.5 was allowed and predicting no change gives 0.70. A change of insulator was 0.69 eV off for electrons, against 0.64, and 0.87 for holes, against 0.92. Without silica, both were about twice as far off as predicting no change. Against internal photoemission, the conduction edges of insulators other than silica lay 0.5 eV too low on silicon, on average, and 0.5 eV too high on germanium. Barriers for holes were 0.7 eV too high on average, and Al₂O₃'s and HfO₂'s on silicon 0.9 to 2.3 eV too high. Nine of the alloy channels weren't compared, SiGe among them. The channel's gap, which the barrier for electrons subtracts, is unchecked, as are the density, the permittivity and the bonds.", "properties": {}}, "caveats": ["By our own rule, a cell is partly crystallised if its cations' strongest Bragg peak is over half a perfect crystal's. Glassy ones have 0.15 to 0.4 of it, and some lie between.", "The hybrid's gaps of these glasses can miss those of real films by about 2 eV either way. Silica's is 9.9 eV against a measured 8.9 (Afanas'ev and Stesmans, 2000)."], "quench_ps": 13.8, "partly_crystallised": false, "density_g_cm3": 5.177, "optical_permittivity_zz": 3.545, "gap_ev": {"r2scan": 3.525, "hse06": 4.419, "dielectric_dependent_pbe0": 5.415, "dielectric_dependent_pbe0_with_vibrations": 5.437}, "cations": {"Ba": {"anions_around": 5.536, "median_bond_angstrom": 2.695}, "Zr": {"anions_around": 5.167, "median_bond_angstrom": 2.081}}, "largest_force_left_ev_angstrom": 0.058, "structure_from_learned_potential": {"lattice_angstrom": [[12.312, 0.0, 0.0], [0.0, 12.312, 0.0], [0.0, 0.0, 12.312]], "sites_fractional": [["O", 0.5076, 0.1594, 0.4058], ["Zr", 0.1295, 0.8116, 0.3774], ["Zr", 0.6229, 0.0755, 0.3325], ["Ba", 0.6896, 0.5732, 0.8842], ["O", 0.38, 0.2543, 0.0213], ["Ba", 0.3841, 0.2195, 0.2448], ["Ba", 0.7891, 0.7828, 0.3068], ["Ba", 0.8563, 0.011, 0.5329], ["O", 0.2439, 0.8933, 0.4644], ["Zr", 0.5013, 0.6132, 0.4514], ["O", 0.0267, 0.0712, 0.8765], ["O", 0.7499, 0.1727, 0.4072], ["O", 0.7961, 0.3768, 0.2463], ["Ba", 0.1467, 0.077, 0.4724], ["Ba", 0.9095, 0.7418, 0.744], ["O", 0.8911, 0.6114, 0.937], ["O", 0.6551, 0.5636, 0.4392], ["O", 0.0629, 0.4455, 0.4343], ["O", 0.1969, 0.8116, 0.8289], ["Ba", 0.2988, 0.9804, 0.1257], ["Ba", 0.1355, 0.7037, 0.0867], ["O", 0.9455, 0.7196, 0.1606], ["O", 0.9378, 0.5433, 0.6328], ["Zr", 0.0482, 0.5923, 0.5121], ["O", 0.1792, 0.5586, 0.6152], ["O", 0.4254, 0.7163, 0.8211], ["O", 0.0073, 0.2976, 0.8642], ["Ba", 0.9128, 0.3887, 0.0208], ["O", 0.1753, 0.1481, 0.1754], ["O", 0.2215, 0.2719, 0.3616], ["Ba", 0.5988, 0.8206, 0.6962], ["O", 0.0453, 0.0515, 0.6355], ["O", 0.4931, 0.489, 0.9524], ["O", 0.2601, 0.0107, 0.9107], ["O", 0.7206, 0.7942, 0.9143], ["Ba", 0.0795, 0.4697, 0.7856], ["Zr", 0.3659, 0.4248, 0.0236], ["O", 0.73, 0.3783, 0.9476], ["O", 0.8581, 0.1716, 0.6934], ["O", 0.9576, 0.8471, 0.921], ["Ba", 0.5679, 0.324, 0.5115], ["Zr", 0.8303, 0.2236, 0.2672], ["O", 0.7128, 0.6552, 0.1148], ["O", 0.8815, 0.6208, 0.4402], ["Ba", 0.1696, 0.2154, 0.975], ["Ba", 0.6045, 0.264, 0.0514], ["Zr", 0.7793, 0.5576, 0.5605], ["O", 0.1239, 0.9065, 0.0577], ["O", 0.4272, 0.865, 0.0116], ["Zr", 0.0945, 0.2625, 0.2545], ["Ba", 0.6313, 0.5022, 0.2251], ["Ba", 0.2602, 0.7604, 0.6303], ["O", 0.0741, 0.7546, 0.5357], ["Ba", 0.4297, 0.1483, 0.8219], ["Ba", 0.4767, 0.6789, 0.0658], ["Ba", 0.9214, 0.3184, 0.5247], ["O", 0.4476, 0.4056, 0.1809], ["O", 0.415, 0.4821, 0.4794], ["Ba", 0.4241, 0.8689, 0.3665], ["O", 0.792, 0.9022, 0.6838], ["Ba", 0.9716, 0.992, 0.1631], ["Ba", 0.2379, 0.3705, 0.5395], ["Zr", 0.1054, 0.9292, 0.9025], ["Zr", 0.3604, 0.861, 0.8634], ["Ba", 0.4076, 0.5024, 0.7572], ["Ba", 0.6171, 0.96, 0.0528], ["Ba", 0.2733, 0.5152, 0.2871], ["O", 0.5029, 0.0202, 0.2241], ["O", 0.6217, 0.1218, 0.9057], ["O", 0.3018, 0.5647, 0.0892], ["Ba", 0.81, 0.9965, 0.8572], ["O", 0.9772, 0.2002, 0.361], ["O", 0.4619, 0.7388, 0.5398], ["Ba", 0.9523, 0.5356, 0.2623], ["O", 0.7181, 0.6428, 0.6788], ["O", 0.7976, 0.8886, 0.1207], ["O", 0.1133, 0.6464, 0.3514], ["O", 0.2678, 0.4166, 0.8868], ["Ba", 0.7016, 0.2838, 0.7716], ["O", 0.4728, 0.6595, 0.3021], ["O", 0.9485, 0.2155, 0.15], ["O", 0.2377, 0.8171, 0.25], ["O", 0.0134, 0.9228, 0.3578], ["Zr", 0.0098, 0.1725, 0.7417], ["O", 0.71, 0.1357, 0.1941], ["O", 0.1048, 0.4008, 0.1733], ["Zr", 0.8359, 0.7464, 0.0308], ["O", 0.4391, 0.9472, 0.7584], ["O", 0.7449, 0.4047, 0.5915], ["O", 0.4972, 0.315, 0.7017], ["O", 0.6638, 0.9339, 0.3949], ["O", 0.0897, 0.2853, 0.6513]]}, "structure_after_r2scan": {"lattice_angstrom": [[12.042, 0.008, 0.133], [0.008, 12.586, 0.376], [0.133, 0.376, 12.227]], "sites_fractional": [["O", 0.4968, 0.1505, 0.42], ["Zr", 0.1219, 0.8264, 0.3922], ["Zr", 0.6145, 0.0683, 0.3466], ["Ba", 0.7004, 0.5691, 0.8692], ["O", 0.3827, 0.2604, 0.0199], ["Ba", 0.3791, 0.2133, 0.2502], ["Ba", 0.8104, 0.7915, 0.3095], ["Ba", 0.8788, 0.0206, 0.5224], ["O", 0.2409, 0.8917, 0.4843], ["Zr", 0.502, 0.6028, 0.451], ["O", 0.0093, 0.0823, 0.9206], ["O", 0.7386, 0.1643, 0.4175], ["O", 0.775, 0.3716, 0.2327], ["Ba", 0.237, 0.0374, 0.6212], ["Ba", 0.9111, 0.7528, 0.7252], ["O", 0.9029, 0.6086, 0.9217], ["O", 0.6592, 0.5571, 0.4266], ["O", 0.0691, 0.4562, 0.4379], ["O", 0.2027, 0.8345, 0.8095], ["Ba", 0.293, 0.9912, 0.1154], ["Ba", 0.1384, 0.7201, 0.1169], ["O", 0.9323, 0.693, 0.1538], ["O", 0.9338, 0.541, 0.6349], ["Zr", 0.0497, 0.5961, 0.5122], ["O", 0.1768, 0.55, 0.6218], ["O", 0.4261, 0.7445, 0.8138], ["O", 0.005, 0.3072, 0.8438], ["Ba", 0.9131, 0.3845, 0.0234], ["O", 0.1745, 0.1543, 0.1777], ["O", 0.2226, 0.2934, 0.3539], ["Ba", 0.5955, 0.8259, 0.6668], ["O", 0.0512, 0.0064, 0.7243], ["O", 0.4934, 0.4931, 0.9403], ["O", 0.254, 0.031, 0.8817], ["O", 0.7278, 0.7844, 0.8874], ["Ba", 0.0721, 0.5011, 0.8069], ["Zr", 0.365, 0.4327, 0.022], ["O", 0.7332, 0.3752, 0.9427], ["O", 0.8696, 0.1622, 0.6924], ["O", 0.9569, 0.8431, 0.9087], ["Ba", 0.5763, 0.3133, 0.506], ["Zr", 0.8213, 0.2262, 0.2759], ["O", 0.6997, 0.6461, 0.0758], ["O", 0.8857, 0.6224, 0.4367], ["Ba", 0.1753, 0.2278, 0.9722], ["Ba", 0.6058, 0.2683, 0.0599], ["Zr", 0.7781, 0.5544, 0.5542], ["O", 0.1265, 0.9078, 0.0445], ["O", 0.4305, 0.8896, 0.9946], ["Zr", 0.0921, 0.2621, 0.2594], ["Ba", 0.6182, 0.5138, 0.212], ["Ba", 0.2664, 0.736, 0.64], ["O", 0.0649, 0.7531, 0.5492], ["Ba", 0.4407, 0.1557, 0.8324], ["Ba", 0.482, 0.6918, 0.0158], ["Ba", 0.9401, 0.322, 0.5474], ["O", 0.4413, 0.4027, 0.1786], ["O", 0.4189, 0.4716, 0.4919], ["Ba", 0.4173, 0.8591, 0.363], ["O", 0.7908, 0.9066, 0.6607], ["Ba", 0.9664, 0.0067, 0.1358], ["Ba", 0.2352, 0.364, 0.5427], ["Zr", 0.0938, 0.9386, 0.8836], ["Zr", 0.3585, 0.8866, 0.8473], ["Ba", 0.4151, 0.4849, 0.7432], ["Ba", 0.6178, 0.9704, 0.0706], ["Ba", 0.2732, 0.5076, 0.2848], ["O", 0.4954, 0.0232, 0.2336], ["O", 0.6292, 0.124, 0.9164], ["O", 0.3035, 0.57, 0.0803], ["Ba", 0.7966, 0.9804, 0.8444], ["O", 0.9631, 0.2294, 0.3722], ["O", 0.4593, 0.723, 0.5369], ["Ba", 0.943, 0.5217, 0.2687], ["O", 0.7025, 0.6412, 0.6583], ["O", 0.8007, 0.8771, 0.1012], ["O", 0.1178, 0.6658, 0.3578], ["O", 0.2644, 0.4212, 0.8871], ["Ba", 0.7149, 0.2793, 0.7745], ["O", 0.4598, 0.6485, 0.3035], ["O", 0.9426, 0.2149, 0.159], ["O", 0.2288, 0.8457, 0.2609], ["O", 0.9838, 0.9075, 0.3513], ["Zr", 0.0117, 0.1636, 0.7668], ["O", 0.7097, 0.127, 0.2056], ["O", 0.0952, 0.3981, 0.1703], ["Zr", 0.8357, 0.7384, 0.0158], ["O", 0.4265, 0.9705, 0.7231], ["O", 0.7501, 0.4003, 0.5883], ["O", 0.5034, 0.3114, 0.704], ["O", 0.6536, 0.9246, 0.4027], ["O", 0.1265, 0.2166, 0.6538]]}, "run_times": ["r²SCAN and HSE06 on the channel's crystal in our DFT code (8 atoms): 26 s on 16 vCPUs (Intel Xeon).", "melt, quench and vibrations of the glass with PET-MAD, 6 runs (92 atoms): 1,248 to 2,220 s each on 4 vCPUs (AMD EPYC, Intel Xeon).", "r²SCAN relaxation of the glass in our DFT code, 6 runs (92 atoms): 288 to 543 s each on 16 vCPUs (AMD EPYC, Intel Xeon).", "levels of the glass in our DFT code, once with HSE06 and twice with dielectric-dependent PBE0, 6 runs (92 atoms): 293 to 688 s each on 16 vCPUs (AMD EPYC, Intel Xeon).", "melt and quench of the insulator on the channel with PET-MAD, 10 runs (205 atoms): 508 to 1,392 s each on 16 vCPUs (AMD EPYC, Intel Xeon).", "r²SCAN relaxation of the stack in our DFT code, 10 runs (205 atoms): 138 to 370 s each on 16 vCPUs (AMD EPYC, Intel Xeon)."]}